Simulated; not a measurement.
{"series": "Substitutes for Al, and its vacancy, at the perfect 60° dislocation (As core) in AlAs", "what_changes": "the defect", "about": "These values are gathered from the members' own records, and the series may have further members that aren't given here. A pair of members is compared in the methods that have both. The methods disagree on it if two put it in opposite orders, each by more than any stated margin, and it's otherwise too close to tell if one is within that margin. Signs are counted likewise. A percentage is null where the mean size is within the margin. Agreement between methods doesn't show that they're right.", "quantities": [{"quantity": "the binding energy at the best place found, with the Fermi level at mid-gap unless a note says otherwise, in eV (positive for attraction)", "methods_and_checks": ["Plane-wave PAW DFT, on periodic arrays of dislocations 1 to 4 nm apart. r²SCAN relaxed the structures, and the other methods are single points. This kind of calculation missed its small check against measurements. In Si, r²SCAN binds neutral O 44% and neutral B 90% more strongly than measured, and neutral Au 53% more weakly, though measurements average over sites. A weaker check of sites, mostly against images of nitride alloys, passed with 9 of 10: in eight cases in GaN, AlN and diamond (four from one experiment) r²SCAN puts the solute on the observed side of the core, as its size alone would, and in GaN it picks the dislocation that gathers more Al, but not the one that gathers more Mg. Binding energies in other hosts, and the charge levels, are unchecked."], "members": [{"member": "vacancy", "note": "Its charge is +1 at the core and −2 in the perfect crystal. Its record lists doubts.", "r²SCAN": 2.14, "HSE06": 2.58, "dielectric-dependent r²SCAN hybrid": 2.34}, {"member": "Be", "note": "Its charge is +1 at the core and −1 in the perfect crystal. Its record lists doubts.", "r²SCAN": 0.07, "HSE06": 0.26, "dielectric-dependent r²SCAN hybrid": 0.16}, {"member": "B", "r²SCAN": 0.62, "HSE06": 0.61, "dielectric-dependent r²SCAN hybrid": 0.64}, {"member": "C", "note": "Its charge is +1 at the core and 0 in the perfect crystal. The guest has left its site and is bonded to Al, as when it changes places with a neighbour, both at the core and in the perfect crystal. Its record lists doubts.", "r²SCAN": 1.58, "HSE06": 1.78, "dielectric-dependent r²SCAN hybrid": 1.72}, {"member": "Mg", "note": "Its charge is +1 at the core and −1 in the perfect crystal. Its record lists doubts.", "r²SCAN": 0.48, "HSE06": 0.69, "dielectric-dependent r²SCAN hybrid": 0.58}, {"member": "Si", "note": "Its charge is +1 at the core and +1 in the perfect crystal. Its record lists doubts.", "r²SCAN": 0.62, "HSE06": 0.62, "dielectric-dependent r²SCAN hybrid": 0.64}, {"member": "P", "note": "Its charge is +2 at the core and +1 in the perfect crystal. The guest has left its site and is bonded to Al, as when it changes places with a neighbour, both at the core and in the perfect crystal. Its record lists doubts.", "r²SCAN": 1.24, "HSE06": 1.42, "dielectric-dependent r²SCAN hybrid": 1.34}, {"member": "Ti", "r²SCAN": 0.83, "HSE06": 0.79, "dielectric-dependent r²SCAN hybrid": 0.81}, {"member": "Cr", "note": "Its charge is +2 at the core and −1 in the perfect crystal. Its record lists doubts.", "r²SCAN": 1.0, "HSE06": 1.08, "dielectric-dependent r²SCAN hybrid": 0.97}, {"member": "Mn", "note": "Its charge is +1 at the core and −1 in the perfect crystal. Its record lists doubts.", "r²SCAN": 0.34, "HSE06": 0.6, "dielectric-dependent r²SCAN hybrid": 0.48}, {"member": "Fe", "note": "Its charge is +1 at the core and −1 in the perfect crystal. Its record lists doubts.", "r²SCAN": 0.43, "HSE06": 0.53, "dielectric-dependent r²SCAN hybrid": 0.46}, {"member": "Ni", "note": "Its charge is +1 at the core and −1 in the perfect crystal. The main value in HSE06 and the dielectric-dependent r²SCAN hybrid is for another structure at the core, which was relaxed with 2 μB, while r²SCAN's has 0. Its record lists other doubts.", "r²SCAN": 0.68, "HSE06": 0.63, "dielectric-dependent r²SCAN hybrid": 0.52}, {"member": "Cu", "note": "Its charge is 0 at the core and −1 in the perfect crystal.", "r²SCAN": 0.96, "HSE06": 1.19, "dielectric-dependent r²SCAN hybrid": 1.07}, {"member": "Zn", "note": "Its charge is +1 at the core and −1 in the perfect crystal. Its record lists doubts.", "r²SCAN": 0.17, "HSE06": 0.38, "dielectric-dependent r²SCAN hybrid": 0.26}, {"member": "Ga", "r²SCAN": 0.04, "HSE06": 0.03, "dielectric-dependent r²SCAN hybrid": 0.03}, {"member": "Ge", "note": "Its charge is +1 at the core and +1 in the perfect crystal. Its record lists doubts.", "r²SCAN": 0.53, "HSE06": 0.53, "dielectric-dependent r²SCAN hybrid": 0.55}, {"member": "As", "note": "Its charge is +2 at the core and +1 in the perfect crystal. Its record lists doubts.", "r²SCAN": 1.07, "HSE06": 1.25, "dielectric-dependent r²SCAN hybrid": 1.16}, {"member": "Cd", "note": "Its charge is +1 at the core and −1 in the perfect crystal. Its record lists doubts.", "r²SCAN": 0.52, "HSE06": 0.73, "dielectric-dependent r²SCAN hybrid": 0.62}, {"member": "In", "r²SCAN": 0.41, "HSE06": 0.41, "dielectric-dependent r²SCAN hybrid": 0.42}, {"member": "Sn", "note": "Its charge is +1 at the core and +1 in the perfect crystal. Its record lists doubts.", "r²SCAN": 0.37, "HSE06": 0.36, "dielectric-dependent r²SCAN hybrid": 0.36}, {"member": "Au", "note": "Its charge is 0 at the core and −1 in the perfect crystal.", "r²SCAN": 1.18, "HSE06": 1.35, "dielectric-dependent r²SCAN hybrid": 1.27}], "agreement": {"margin": 0.03, "all methods": {"on_each_member's_sign": {"agree": 20, "disagree": 0, "too_close_to_tell": 1}, "on_each_pair's_order": {"agree": 185, "disagree": 13, "too_close_to_tell": 12}}, "HSE06 against r²SCAN": {"on_each_member's_sign": {"agree": 20, "disagree": 0, "too_close_to_tell": 1}, "on_each_pair's_order": {"agree": 186, "disagree": 11, "too_close_to_tell": 13}, "mean_difference": 0.121, "mean_absolute_difference_as_percent_of_the_mean_size": 18.2, "mean_absolute_difference_in_changes_between_members_as_percent_of_their_mean_size": 25.2}, "dielectric-dependent r²SCAN hybrid against r²SCAN": {"on_each_member's_sign": {"agree": 20, "disagree": 0, "too_close_to_tell": 1}, "on_each_pair's_order": {"agree": 194, "disagree": 6, "too_close_to_tell": 10}, "mean_difference": 0.0533, "mean_absolute_difference_as_percent_of_the_mean_size": 10.3, "mean_absolute_difference_in_changes_between_members_as_percent_of_their_mean_size": 15.2}}}]}